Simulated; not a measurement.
{"formula": "ScSI", "space_group": "Pmmn", "property": "electric field gradients and quadrupole couplings", "method": {"name": "r²SCAN+rVV10", "program": "dft", "known_error": "In our tests on 74 crystals, 83 quadrupole couplings of various elements lay typically 10% from the measured ones, and within 25% four times in five, though small ones can be far off."}, "notes": ["The gradients are for atoms at rest. Vzz is the tensor's principal value of largest size. A coupling is the size of eQVzz/h, for the isotope's tabulated quadrupole moment Q (Stone, IAEA, INDC(NDS)-0833, 2021).", "Spin–orbit coupling is left out, which can move the gradients at and beside I. In our tests it moved some heavy elements' by next to nothing, and Bi's in Bi₂Se₃ by over half.", "The remaining notes are on the crystal's structure and ground state.", "The gap in r²SCAN+rVV10 is typically 20 to 30% too narrow, by our tests.", "With spin–orbit coupling a gap in r²SCAN+rVV10 is usually too narrow, so it needn't be nearer the real one than the gap without."], "caution": "Some of these results are doubtful; see the notes after them.", "structure": {"origin_choice": 2, "cell": {"a": 3.901, "b": 5.07, "c": 8.939}, "sites": [["Sc", "2a", 0.25, 0.25, 0.1122], ["S", "2b", 0.25, 0.75, 0.0767], ["I", "2b", 0.25, 0.75, 0.6512]], "relaxed_in": "r²SCAN+rVV10", "starting_structure": "a calculated one, made by putting other elements into a structure from the Materials Project or the Crystallography Open Database and relaxing it with the learned potential PET-OMat"}, "values": {"sites": {"Sc": {"Vzz_1e21_V_per_m2": 0.37, "asymmetry": 0.29, "isotope": "45Sc", "quadrupole_coupling_size_MHz": 1.94, "highest_NQR_line_MHz": 0.413}, "S": {"Vzz_1e21_V_per_m2": 0.7, "asymmetry": 0.98, "isotope": "33S", "quadrupole_coupling_size_MHz": 1.17, "highest_NQR_line_MHz": 0.675}, "I": {"Vzz_1e21_V_per_m2": -15.1, "asymmetry": 0.1, "Vzz_axis": "along b", "isotope": "127I", "quadrupole_coupling_size_MHz": 251, "highest_NQR_line_MHz": 75.1}}}, "ground_state": {"method": "r²SCAN+rVV10", "program": "dft", "energy_above_hull_meV_per_atom": 0, "magnetic_order": "none"}, "notes_on_the_results": {"notes": ["By Löwdin's projections, I's p orbital along the axis of Vzz holds 1.86 electrons, and the two across it 1.73 each on average. These counts move charge from anions to cations, so they compare only between sites with like neighbours, and to about 0.03 electron. In our tests an imbalance of under 0.2 electron followed the gradient poorly.", "Where the asymmetry is near 1, Vzz's sign and axis say little."]}, "run_times": {"this_property": ["r²SCAN+rVV10 single point with electric field gradients (6 atoms, 210 k-points): 15 s on 4 vCPUs (Intel Xeon).", "r²SCAN+rVV10 single point (6 atoms, 210 k-points): 30 s on 4 vCPUs (Intel Xeon).", "Together these used 3.0 vCPU-minutes."]}}